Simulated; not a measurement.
{"formula": "Ba4As2Te", "space_group": "I4_1/amd", "property": "effective masses", "method": {"name": "r²SCAN+rVV10 without spin–orbit coupling or phonons, as the bare bands' conductivity masses, averaged over each edge's carriers at 300 K", "program": "The DFT code and BoltzTraP2 26.3.1", "known_error": "In our tests against HSE06 with spin–orbit coupling, r²SCAN's mean masses were 8% off for the electrons of 12 semiconductors and 13% off for the holes of nine, which were mostly too light."}, "notes": ["A carrier's mass is the harmonic mean over directions.", "The distance to the next band is the least at one k-point, among the states within 0.1 eV of the edge.", "The remaining notes are on the crystal's structure and ground state.", "Without spin–orbit coupling, a narrow gap in r²SCAN+rVV10 of a compound of Sb, Te, Hg or Tl can be too wide as well as too narrow."], "structure": {"origin_choice": 2, "cell": {"a": 10.544, "c": 10.757}, "sites": [["Ba", "16h", 0, 0.067, 0.7124], ["As", "8c", 0, 0, 0], ["Te", "4b", 0, 0.25, 0.375]], "relaxed_in": "r²SCAN+rVV10", "starting_structure": "a calculated one from the Alexandria database"}, "values": {"electron_mass_mₑ": 0.34, "electron_masses_by_direction_mₑ": {"in the ab plane": 0.29, "along c": 0.5}, "electron_density_of_states_mass_mₑ": 0.33, "effective_density_of_conduction_states_at_300_K_per_cm3": 4.7e+18, "conduction_bottom_at": "Γ", "distance_to_the_next_conduction_band_eV": 0.13, "hole_mass_mₑ": 1.4, "hole_masses_by_direction_mₑ": {"in the ab plane": 1.2, "along c": 2.3}, "hole_density_of_states_mass_mₑ": 1.4, "effective_density_of_valence_states_at_300_K_per_cm3": 4e+19, "valence_top_at": "Γ", "distance_to_the_next_valence_band_eV": 0.31}, "ground_state": {"method": "r²SCAN+rVV10", "program": "dft", "energy_above_hull_meV_per_atom": 77, "magnetic_order": "none"}, "run_times": {"this_property": ["r²SCAN+rVV10 single point with band energies, 6 runs (14 atoms, 45 k-points): from 8 s (bands at 17 k-points) to 62 s (bands at 320 k-points) on 16 vCPUs (AMD EPYC), summing to 2.9 min.", "BoltzTraP2, band interpolation and Boltzmann transport (14 atoms, 7 bands, 176 irreducible k-points): 4 s on 4 vCPUs (AMD EPYC).", "Together these used 47 vCPU-minutes."]}}